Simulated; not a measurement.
{"material": "amorphous Al₂Hf₂O₇ on monolayer WSe₂", "family": "amorphous insulators on monolayer channels", "design": {"channel": "WSe2", "host": "Hf", "guest": "Al", "share": 0.5, "nitrogen": 0}, "what": "one periodic stack of amorphous Al₂Hf₂O₇ and monolayer WSe₂, with two interfaces", "formula": "Al24Hf24W12H8O88Se24", "method": "A stack is periodic, with one perfect trigonal prismatic sheet of 12 formula units between the two faces of a film of the insulator. The film was melted and quenched alone by the learned potential PET-MAD, with every mass set to 25 u, and four hydrogens on each face, which extra anions balance (two H₂O in an oxide). Restraints kept it within 21 Å, the anions apart, and each hydrogen on an anion near its face. That potential, with D3's dispersion, laid the sheet on the film and set the stack's height. Then r²SCAN+rVV10 relaxed its atoms for up to about eight steps at Γ, and r²SCAN at one other k-point lined up the sheet and the film's middle by the potentials at their atoms. The insulator's edges are medians over 6 cells of the glass alone, which PET-MAD quenched and r²SCAN relaxed. They are from PBE0 with 1/ε∞ of exact exchange, in one snapshot of PET-MAD's zero-point and 300 K vibrations. The sheet is cut from the 2H crystal, as r²SCAN+rVV10 relaxes that. Its edges are the free sheet's in HSE06, each moved as spin–orbit coupling moves r²SCAN's. The code is our DFT code, but for the crystal, the spin–orbit shifts and the glass's ε∞, which are VASP's.", "check_against_measurements": {"summary": "This method failed its check, against 20 barriers for holes by photoemission on MoS₂ and WS₂ of one or more layers. A change of insulator was 1.31 eV off (root mean square), where 0.5 was allowed and predicting no change gives 1.28. The values were 1.0 eV off, and the worst, one each of TiO₂ and ZnO, 2.5 eV. Three changes of channel on silica were 0.95 eV off, against 0.57. Six conduction edges by internal photoemission were from 0.4 eV too low to 1.4 eV too high. These figures are from before hydrogen was tethered to the anions in the melt. The channel's gap, which the barrier for electrons subtracts, is unchecked, as are the density, the permittivity and the bonds.", "properties": {}}, "caveats": ["The barriers rest on the dipoles of the film's faces, which the potential and the assumed amount of hydrogen set, and the standard errors leave that out. The potential feels no long-range field, and nothing keeps a film unpolarised. So a stack's barriers are for the film's middle, between faces whose own can differ by 2 eV. An insulator that is grown on a sheet may meet it quite differently, and its screening of the sheet's gap isn't included.", "A stack has a gap if r²SCAN gives it over 0.3 eV at its one k-point. The others are averaged in, and the mean is unsound if they are the majority.", "By our own rule, a cell is partly crystallised if its cations' strongest Bragg peak is over half a perfect crystal's. Glassy ones have 0.15 to 0.4 of it, and some lie between.", "The hybrid's gaps of these glasses can miss those of real films by about 2 eV either way. Silica's is 9.9 eV against a measured 8.9 (Afanas'ev and Stesmans, 2000).", "The quick quench leaves defects in some films, such as molecules of water, or silicon with under four anions."], "this_stack": {"electron_barrier_ev": 1.388, "hole_barrier_ev": 3.492, "r2scan_gap_at_one_k_point_ev": 2.29}, "mean_of_all_stacks": {"electron_barrier_ev": 1.553, "hole_barrier_ev": 3.326, "percent_with_a_gap": 100.0}, "partly_crystallised": false, "strongest_bragg_peak_of_the_cations": 0.207, "closest_pair_across_without_hydrogen": {"atoms": "Se–O", "angstrom": 2.95}, "hydrogens_on_no_anion": 0, "quench_ps": 14.4, "structure_from_learned_potential": {"lattice_angstrom": [[11.424, 0.0, 0.0], [-5.712, 9.894, 0.0], [0.0, 0.0, 26.62]], "sites_fractional": [["W", 0.1698, 0.6676, 0.056], ["Se", 0.8376, 0.3354, 0.9928], ["Se", 0.8379, 0.3357, 0.118], ["W", 0.3368, 0.0009, 0.0554], ["Se", 0.0049, 0.6685, 0.9928], ["Se", 0.0038, 0.669, 0.1182], ["W", 0.1707, 0.1684, 0.0548], ["Se", 0.8384, 0.836, 0.9925], ["Se", 0.8382, 0.8361, 0.1177], ["W", 0.3382, 0.5031, 0.0547], ["Se", 0.0043, 0.1689, 0.9925], ["Se", 0.0052, 0.1688, 0.1177], ["W", 0.5045, 0.8352, 0.0557], ["Se", 0.1704, 0.5022, 0.9928], ["Se", 0.1713, 0.501, 0.1179], ["W", 0.5057, 0.3368, 0.0546], ["Se", 0.1716, 0.0015, 0.9925], ["Se", 0.1707, 0.0026, 0.1173], ["W", 0.6719, 0.6693, 0.055], ["Se", 0.338, 0.3356, 0.9923], ["Se", 0.3385, 0.3364, 0.116], ["W", 0.838, 0.0025, 0.0552], ["Se", 0.5052, 0.6699, 0.9926], ["Se", 0.5047, 0.6684, 0.1176], ["W", 0.6717, 0.1691, 0.0555], ["Se", 0.3364, 0.8331, 0.994], ["Se", 0.3374, 0.8352, 0.1182], ["W", 0.8381, 0.5024, 0.0553], ["Se", 0.5043, 0.1681, 0.9932], ["Se", 0.5037, 0.1694, 0.1173], ["W", 0.0043, 0.835, 0.0551], ["Se", 0.6724, 0.5031, 0.9923], ["Se", 0.6709, 0.5024, 0.1176], ["W", 0.0039, 0.3352, 0.0553], ["Se", 0.6704, 0.0019, 0.993], ["Se", 0.6716, 0.0025, 0.1179], ["O", 0.4791, 0.0308, 0.7975], ["O", 0.3935, 0.8579, 0.3322], ["Al", 0.853, 0.9651, 0.7603], ["Al", 0.4153, 0.1437, 0.7996], ["O", 0.2075, 0.9215, 0.671], ["O", 0.7935, 0.7945, 0.4391], ["O", 0.1282, 0.9208, 0.4908], ["O", 0.0452, 0.3467, 0.5399], ["O", 0.302, 0.5354, 0.5886], ["Al", 0.1039, 0.9501, 0.3498], ["O", 0.4445, 0.1829, 0.6627], ["O", 0.8215, 0.161, 0.5402], ["O", 0.5059, 0.3029, 0.3986], ["O", 0.7412, 0.0875, 0.6371], ["Hf", 0.1382, 0.3796, 0.3599], ["O", 0.0081, 0.0381, 0.7879], ["O", 0.3066, 0.036, 0.578], ["Al", 0.023, 0.1721, 0.5373], ["O", 0.9789, 0.208, 0.6972], ["O", 0.7653, 0.3336, 0.6512], ["O", 0.4397, 0.4459, 0.4762], ["O", 0.2862, 0.0976, 0.7522], ["O", 0.7436, 0.792, 0.776], ["O", 0.0355, 0.5414, 0.5028], ["O", 0.7782, 0.0645, 0.7742], ["Al", 0.8427, 0.9638, 0.307], ["O", 0.717, 0.8448, 0.5929], ["O", 0.3353, 0.2043, 0.4868], ["O", 0.2705, 0.7247, 0.6708], ["Hf", 0.0654, 0.7365, 0.5127], ["O", 0.9791, 0.5932, 0.691], ["Hf", 0.747, 0.7212, 0.367], ["Al", 0.8745, 0.8684, 0.5646], ["O", 0.6077, 0.0999, 0.3951], ["O", 0.9711, 0.3179, 0.3135], ["O", 0.827, 0.3802, 0.5569], ["O", 0.2153, 0.7435, 0.4446], ["O", 0.6745, 0.8278, 0.331], ["Hf", 0.3976, 0.8335, 0.4802], ["O", 0.2861, 0.3465, 0.3983], ["O", 0.5095, 0.5516, 0.772], ["Hf", 0.82, 0.2073, 0.3741], ["O", 0.9516, 0.7882, 0.8357], ["Hf", 0.209, 0.5429, 0.5244], ["O", 0.7611, 0.0169, 0.4173], ["Al", 0.6046, 0.0213, 0.7628], ["Al", 0.5814, 0.454, 0.767], ["Al", 0.87, 0.2183, 0.7392], ["O", 0.9958, 0.1701, 0.6059], ["O", 0.9043, 0.9915, 0.5197], ["O", 0.3928, 0.006, 0.456], ["Hf", 0.6618, 0.9922, 0.5689], ["O", 0.4046, 0.6657, 0.4977], ["Hf", 0.4016, 0.6705, 0.6428], ["O", 0.0779, 0.7503, 0.5954], ["Hf", 0.8718, 0.4974, 0.4087], ["Hf", 0.3563, 0.2218, 0.5642], ["Al", 0.627, 0.379, 0.3481], ["Hf", 0.2787, 0.8652, 0.6082], ["O", 0.1687, 0.1564, 0.6668], ["O", 0.0883, 0.174, 0.4748], ["O", 0.8623, 0.8082, 0.2947], ["Hf", 0.8053, 0.4392, 0.7172], ["Hf", 0.8899, 0.28, 0.6086], ["O", 0.7527, 0.0642, 0.3208], ["Hf", 0.2071, 0.7096, 0.3733], ["Al", 0.7349, 0.7988, 0.6567], ["O", 0.2876, 0.5764, 0.368], ["O", 0.8734, 0.7295, 0.5342], ["O", 0.4149, 0.9664, 0.8925], ["Al", 0.569, 0.1143, 0.4578], ["Hf", 0.335, 0.821, 0.751], ["O", 0.2554, 0.7592, 0.5389], ["O", 0.5625, 0.3539, 0.5824], ["O", 0.5821, 0.992, 0.4992], ["Al", 0.537, 0.3683, 0.46], ["O", 0.2806, 0.0733, 0.8472], ["Al", 0.9851, 0.0714, 0.66], ["O", 0.9493, 0.6761, 0.4466], ["O", 0.2043, 0.8375, 0.7895], ["O", 0.5867, 0.2536, 0.4928], ["O", 0.6156, 0.4242, 0.7024], ["O", 0.2143, 0.4462, 0.4632], ["Hf", 0.9249, 0.0201, 0.4374], ["O", 0.9597, 0.0831, 0.2669], ["Al", 0.9159, 0.3606, 0.5062], ["O", 0.4966, 0.9721, 0.7041], ["Al", 0.5249, 0.3625, 0.6479], ["Hf", 0.1217, 0.5269, 0.7068], ["O", 0.7618, 0.554, 0.3583], ["Hf", 0.6005, 0.1354, 0.6627], ["O", 0.7029, 0.2055, 0.7323], ["Al", 0.8054, 0.6718, 0.4745], ["O", 0.5297, 0.3091, 0.7996], ["O", 0.2199, 0.0672, 0.3963], ["Hf", 0.5876, 0.9256, 0.3648], ["O", 0.5859, 0.1283, 0.5846], ["O", 0.1954, 0.0729, 0.3033], ["Hf", 0.1956, 0.3412, 0.632], ["Al", 0.2616, 0.0414, 0.457], ["O", 0.9951, 0.2139, 0.3962], ["O", 0.1169, 0.8055, 0.3483], ["Al", 0.5686, 0.7147, 0.756], ["O", 0.472, 0.7901, 0.4167], ["Hf", 0.3334, 0.2413, 0.3476], ["O", 0.7574, 0.3412, 0.3569], ["O", 0.0413, 0.5209, 0.3775], ["O", 0.8441, 0.3247, 0.4458], ["O", 0.7935, 0.6843, 0.6578], ["O", 0.2063, 0.2581, 0.559], ["Al", 0.6533, 0.2869, 0.5541], ["Al", 0.2571, 0.3105, 0.4661], ["Al", 0.2748, 0.0946, 0.6868], ["O", 0.2801, 0.4965, 0.6846], ["O", 0.2119, 0.1988, 0.2083], ["O", 0.561, 0.5987, 0.3869], ["Al", 0.8506, 0.7204, 0.7802], ["O", 0.5708, 0.7255, 0.6852], ["O", 0.9742, 0.9247, 0.6203], ["O", 0.3833, 0.3648, 0.6278], ["O", 0.9857, 0.8181, 0.7384], ["O", 0.4966, 0.3226, 0.3049], ["Hf", 0.1235, 0.9558, 0.7949], ["Al", 0.1314, 0.1589, 0.2655], ["O", 0.2396, 0.6273, 0.7622], ["O", 0.7689, 0.5466, 0.7734], ["O", 0.8415, 0.9431, 0.6939], ["O", 0.5197, 0.8337, 0.7735], ["Hf", 0.9918, 0.7723, 0.6625], ["O", 0.0618, 0.4261, 0.6369], ["O", 0.2114, 0.304, 0.3078], ["O", 0.463, 0.8513, 0.602], ["O", 0.7068, 0.5012, 0.461], ["O", 0.9466, 0.9494, 0.3665], ["Hf", 0.4099, 0.5785, 0.4274], ["O", 0.948, 0.3955, 0.7477], ["H", 0.3077, 0.2357, 0.2111], ["H", 0.9566, 0.2461, 0.2899], ["H", 0.3764, 0.9136, 0.3097], ["H", 0.8417, 0.7594, 0.2635], ["H", 0.9129, 0.7987, 0.8662], ["H", 0.49, 0.0293, 0.9128], ["H", 0.4502, 0.9791, 0.8579], ["H", 0.3064, 0.0289, 0.8732]]}, "structure_after_r2scan": {"lattice_angstrom": [[11.424, 0.0, 0.0], [-5.712, 9.894, 0.0], [0.0, 0.0, 26.62]], "sites_fractional": [["W", 0.2107, 0.6264, 0.0541], ["Se", 0.8781, 0.2946, 0.9908], ["Se", 0.8781, 0.2945, 0.1163], ["W", 0.3775, 0.9604, 0.0538], ["Se", 0.0455, 0.6281, 0.991], ["Se", 0.0443, 0.6277, 0.1165], ["W", 0.2106, 0.1276, 0.0535], ["Se", 0.8782, 0.7938, 0.9907], ["Se", 0.8777, 0.7948, 0.116], ["W", 0.3779, 0.4611, 0.0535], ["Se", 0.0446, 0.128, 0.9904], ["Se", 0.0428, 0.1263, 0.1159], ["W", 0.545, 0.7941, 0.0541], ["Se", 0.2111, 0.461, 0.9909], ["Se", 0.2109, 0.4594, 0.1167], ["W", 0.5452, 0.295, 0.0529], ["Se", 0.2111, 0.9609, 0.9911], ["Se", 0.2113, 0.9618, 0.1166], ["W", 0.7111, 0.6271, 0.0534], ["Se", 0.3774, 0.2945, 0.9905], ["Se", 0.3792, 0.2945, 0.1154], ["W", 0.8775, 0.9611, 0.053], ["Se", 0.5445, 0.6278, 0.9909], ["Se", 0.5448, 0.627, 0.1164], ["W", 0.7117, 0.1275, 0.0536], ["Se", 0.3777, 0.7921, 0.9918], ["Se", 0.3777, 0.7939, 0.1168], ["W", 0.8781, 0.4614, 0.0535], ["Se", 0.5449, 0.1272, 0.9911], ["Se", 0.5448, 0.1284, 0.116], ["W", 0.045, 0.7945, 0.0537], ["Se", 0.712, 0.4615, 0.9904], ["Se", 0.7109, 0.4606, 0.1161], ["W", 0.0445, 0.294, 0.0535], ["Se", 0.7101, 0.9605, 0.9907], ["Se", 0.7121, 0.9614, 0.1164], ["O", 0.4649, 0.0359, 0.7969], ["O", 0.3819, 0.8666, 0.3326], ["Al", 0.8428, 0.9755, 0.7605], ["Al", 0.4064, 0.1535, 0.7995], ["O", 0.1997, 0.9334, 0.6713], ["O", 0.7867, 0.8076, 0.4397], ["O", 0.1188, 0.9309, 0.4914], ["O", 0.0381, 0.3601, 0.5414], ["O", 0.2926, 0.5467, 0.5889], ["Al", 0.0957, 0.9631, 0.3501], ["O", 0.4351, 0.1952, 0.6623], ["O", 0.8166, 0.1738, 0.54], ["O", 0.4971, 0.3149, 0.3993], ["O", 0.7314, 0.099, 0.6371], ["Hf", 0.129, 0.3908, 0.3612], ["O", 0.0003, 0.0518, 0.7862], ["O", 0.2979, 0.0469, 0.5779], ["Al", 0.0114, 0.1828, 0.5381], ["O", 0.9685, 0.2207, 0.6971], ["O", 0.7565, 0.3461, 0.652], ["O", 0.4296, 0.4565, 0.4776], ["O", 0.2785, 0.1121, 0.7522], ["O", 0.7346, 0.8025, 0.7763], ["O", 0.0248, 0.5515, 0.5028], ["O", 0.7681, 0.0751, 0.7743], ["Al", 0.8337, 0.9754, 0.3078], ["O", 0.708, 0.8559, 0.5936], ["O", 0.3246, 0.2146, 0.4875], ["O", 0.2618, 0.7359, 0.671], ["Hf", 0.0544, 0.7466, 0.5133], ["O", 0.9695, 0.6046, 0.6918], ["Hf", 0.7401, 0.7336, 0.3674], ["Al", 0.8656, 0.8791, 0.5656], ["O", 0.5977, 0.1098, 0.3954], ["O", 0.9622, 0.3304, 0.3146], ["O", 0.8172, 0.3902, 0.5574], ["O", 0.2069, 0.7547, 0.4452], ["O", 0.6657, 0.84, 0.333], ["Hf", 0.3888, 0.8454, 0.481], ["O", 0.2774, 0.3581, 0.3991], ["O", 0.4995, 0.561, 0.7728], ["Hf", 0.8103, 0.2174, 0.3747], ["O", 0.9473, 0.8023, 0.8356], ["Hf", 0.2, 0.5553, 0.5248], ["O", 0.7519, 0.0279, 0.4179], ["Al", 0.5945, 0.0311, 0.7631], ["Al", 0.5723, 0.4641, 0.7675], ["Al", 0.8603, 0.23, 0.74], ["O", 0.9854, 0.1815, 0.6067], ["O", 0.8941, 0.0013, 0.5205], ["O", 0.383, 0.0171, 0.456], ["Hf", 0.6541, 0.0044, 0.569], ["O", 0.3957, 0.6773, 0.4984], ["Hf", 0.3925, 0.6808, 0.6428], ["O", 0.0692, 0.7617, 0.5962], ["Hf", 0.8606, 0.507, 0.4103], ["Hf", 0.3465, 0.2327, 0.5647], ["Al", 0.6181, 0.3912, 0.3487], ["Hf", 0.2698, 0.8764, 0.6085], ["O", 0.1589, 0.1673, 0.6675], ["O", 0.0786, 0.1859, 0.476], ["O", 0.8486, 0.8172, 0.2944], ["Hf", 0.7965, 0.4511, 0.7183], ["Hf", 0.8814, 0.2931, 0.6096], ["O", 0.7431, 0.0753, 0.3215], ["Hf", 0.1963, 0.7198, 0.3741], ["Al", 0.7245, 0.8092, 0.6573], ["O", 0.2785, 0.5878, 0.3694], ["O", 0.8635, 0.74, 0.5351], ["O", 0.3599, 0.9361, 0.888], ["Al", 0.559, 0.1257, 0.4578], ["Hf", 0.3259, 0.8327, 0.7499], ["O", 0.2454, 0.7697, 0.5394], ["O", 0.5532, 0.3649, 0.5829], ["O", 0.5731, 0.0051, 0.4997], ["Al", 0.5274, 0.3802, 0.4607], ["O", 0.2735, 0.0857, 0.8473], ["Al", 0.9749, 0.083, 0.6608], ["O", 0.9391, 0.6875, 0.4471], ["O", 0.1901, 0.8495, 0.784], ["O", 0.5766, 0.2647, 0.493], ["O", 0.6063, 0.4352, 0.7028], ["O", 0.2046, 0.4576, 0.4638], ["Hf", 0.9153, 0.0311, 0.4381], ["O", 0.952, 0.0951, 0.2685], ["Al", 0.9067, 0.3696, 0.5071], ["O", 0.4891, 0.9834, 0.7034], ["Al", 0.5162, 0.3754, 0.648], ["Hf", 0.1121, 0.5381, 0.7077], ["O", 0.7531, 0.5652, 0.3591], ["Hf", 0.592, 0.1484, 0.6629], ["O", 0.6928, 0.2163, 0.7329], ["Al", 0.7956, 0.6835, 0.4751], ["O", 0.5236, 0.3183, 0.7991], ["O", 0.2097, 0.0794, 0.3969], ["Hf", 0.5761, 0.936, 0.3647], ["O", 0.5793, 0.1406, 0.5846], ["O", 0.1868, 0.0854, 0.3033], ["Hf", 0.1866, 0.3523, 0.6327], ["Al", 0.2516, 0.0522, 0.4575], ["O", 0.986, 0.2257, 0.3975], ["O", 0.1073, 0.8177, 0.3498], ["Al", 0.5593, 0.7242, 0.7566], ["O", 0.4635, 0.803, 0.4176], ["Hf", 0.3241, 0.2534, 0.3477], ["O", 0.7468, 0.3517, 0.3585], ["O", 0.0311, 0.532, 0.3791], ["O", 0.8337, 0.334, 0.4468], ["O", 0.7845, 0.6958, 0.6576], ["O", 0.1953, 0.267, 0.5604], ["Al", 0.6437, 0.2984, 0.5542], ["Al", 0.2474, 0.3218, 0.4668], ["Al", 0.2659, 0.1063, 0.687], ["O", 0.2712, 0.5088, 0.685], ["O", 0.2045, 0.2227, 0.2086], ["O", 0.5547, 0.6124, 0.3889], ["Al", 0.8428, 0.7325, 0.7813], ["O", 0.5606, 0.7342, 0.6857], ["O", 0.9659, 0.9372, 0.621], ["O", 0.3751, 0.3791, 0.6283], ["O", 0.974, 0.8322, 0.7383], ["O", 0.4875, 0.3363, 0.3057], ["Hf", 0.1154, 0.9712, 0.7956], ["Al", 0.1238, 0.1733, 0.2655], ["O", 0.2308, 0.6391, 0.7625], ["O", 0.76, 0.5585, 0.7741], ["O", 0.8302, 0.9547, 0.6941], ["O", 0.5114, 0.8438, 0.773], ["Hf", 0.9826, 0.784, 0.6633], ["O", 0.0533, 0.439, 0.6376], ["O", 0.2023, 0.3161, 0.3088], ["O", 0.4545, 0.8621, 0.6017], ["O", 0.6972, 0.5125, 0.4621], ["O", 0.9376, 0.9608, 0.3667], ["Hf", 0.4018, 0.5909, 0.4283], ["O", 0.9385, 0.4069, 0.7487], ["H", 0.3013, 0.2747, 0.2099], ["H", 0.9465, 0.2593, 0.2904], ["H", 0.3642, 0.9175, 0.3078], ["H", 0.829, 0.7703, 0.2629], ["H", 0.9308, 0.7763, 0.8704], ["H", 0.4273, 0.9665, 0.9139], ["H", 0.4085, 0.953, 0.856], ["H", 0.2954, 0.0351, 0.8723]]}, "definitions": "The barrier for holes is the channel's valence edge less the insulator's, and that for electrons is the insulator's conduction edge less the channel's. By our own rule, the glass's valence edge passes over one filled level for every 20 anions, which in oxides usually puts it 0.2 to 0.7 eV under the highest, and with nitrogen can put it further. Its conduction edge passes over up to as many empty levels that are spread over fewer than ten atoms.", "run_times": ["r²SCAN and HSE06 on the channel in our DFT code, 2 runs (3 to 12 atoms): 24 to 45 s each on 16 vCPUs (AMD EPYC, Intel Xeon).", "melt, quench and vibrations of the glass with PET-MAD, 6 runs (110 atoms): 1,183 to 3,055 s each on 4 vCPUs (AMD EPYC, Intel Xeon).", "r²SCAN relaxation of the glass in our DFT code, 6 runs (110 atoms): 103 to 421 s each on 16 vCPUs (AMD EPYC, Intel Xeon).", "levels of the glass in our DFT code, once with HSE06 and twice with dielectric-dependent PBE0, 6 runs (110 atoms): 289 to 497 s each on 16 vCPUs (AMD EPYC).", "melt and quench of the film with PET-MAD, 16 runs (144 atoms): 2,312 to 3,103 s each on 4 vCPUs (AMD EPYC).", "relaxation of the sheet on the film with PET-MAD and D3, 16 runs (180 atoms): 333 to 708 s each on 4 vCPUs (AMD EPYC, Intel Xeon).", "r²SCAN+rVV10 relaxation of the stack in our DFT code, 16 runs (180 atoms): 97 to 566 s each on 16 vCPUs (AMD EPYC, Intel Xeon)."]}